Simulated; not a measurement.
{"property": "core-level binding energies and their shifts (XPS)", "surface": "Si(100)-(2×1), with one H on each dimer atom", "species": "GaCl3 (gallium trichloride), adsorbed whole. Its Ga is bonded to 1 H of the surface.", "structure_from": "r²SCAN+rVV10 in our DFT code relaxed it, after a search with a learned potential. It's the lowest structure found in which the adsorbate stays whole, but the search also met a lower product of a reaction. In that functional it lies at -0.67 eV from the clean slab and the free adsorbate.", "series": ["Core levels after adsorption of compounds of Ga on Si(100)-(2×1), with one H on each dimer atom, changing the ligands", "Core levels after adsorption of the compounds MCl3 on Si(100)-(2×1), with one H on each dimer atom, changing the central atom M", "Core levels after adsorption of GaCl3 on the metals, nitrides and oxides that meet in selective deposition, changing the surface", "Core levels after adsorption of GaCl3 on Si(100), changing how the surface is ended"], "slab": "The slab was cut from the bulk crystal, with 7 atomic layers and an H-capped back. The lowest 2 layers and their H are held. Here its cell has 56 Si, 24 H, Ga and 3 Cl in all, on 1.18 nm², which makes 0.85 of the added species per nm². This is the flat monohydride, whereas a wafer that was last cleaned in HF is rougher and richer in H.", "definition": "A binding energy is the energy that takes one electron out of that atom's core shell, with the other electrons relaxed and the nuclei held, as in the main line of an X-ray photoelectron spectrum (XPS). It counts from the clean face's vacuum level, with the substrate's own lines held where they are on the clean face, as spectra are aligned in practice. A measured spectrum counts from the sample's Fermi level, and so lies several eV lower, so it's the distances between the lines here, the substrate's included, that compare with one. A shift is this line less the other, so that a positive one is a higher binding energy. Its initial-state part is the change in the depth of the shell's Kohn–Sham level without a hole, and its final-state part is the rest, which is negative where the hole is better screened. Satellites, multiplets and vibrations are left out.", "method": "Plane-wave PAW DFT in VASP 6.6.1, in r²SCAN, HSE06 and PBEsol, all on that one structure, with a cutoff of 450 eV, real-space projectors, Gaussian smearing of 0.05 eV, a shifted 2×2 mesh, and the Coulomb kernel cut off across the vacuum. The PAW files are Si_GW, H, Ga_d and Cl_GW. Each energy is the difference of two self-consistent total energies, with and without the hole (ΔSCF). The hole is spherical and has no spin, and the rest of the core is frozen. The runs have no spin. The electron leaves the slab. Our own classical correction turns the thin slab, with a hole in every cell, into a thick solid with one hole. It treats the hole as a charge in a layered dielectric (after Komsa and Pasquarello, Phys. Rev. Lett. 110, 095505, 2013), whose permittivity is the slab's own answer to a field in r²SCAN. With a hole the bands' fillings are held, with few or no empty bands, so VASP's warnings of too few bands and of their order are expected. The energy is minimised until a step gains under 3 meV, or for at most 16 steps (twice, if those still gain over 30), in PBEsol from the ground state's orbitals, and then in each other functional from the last one's. That aims at the state which grows out of the ground state, though where the hole pulls an empty level down, electrons can drift into it. HSE06 took one point of that mesh, plus r²SCAN's change from there to the whole mesh. Charges are Bader's, from critic2, and count the hole's own. They're only a rough guide to a shift, since a hole makes its atom's basin swell, and the border between two atoms of one element moves easily. So a species' gain of Bader electrons overstates what the hole draws from the slab, most of all where its atom is bonded to the surface. A bond here is a distance within about 0.4 Å of the sum of two covalent radii.", "scale": "The calculation gives only differences, so each functional is made to match one measured line of each element, which no shift depends on: Ga 2p3/2 at 1116.4 eV from the Fermi level in gallium (as given by the X-Ray Data Booklet), with HSE06 made to match r²SCAN on GaMe3 gas instead; Cl 2p3/2 at 207.39 eV in HCl gas (as given by Beach, 1985); Si 2p3/2 at 107.1 eV in SiH4 gas (our estimate from the 107.3 eV that Ozaki et al., 2016 give for Si 2p, which we take for the doublet's centre). ", "known_errors": "Our lab check was on bare and ended faces of Si, Ge, diamond and SiC, small organic molecules on Si and Ge, and bare III–V faces. r²SCAN missed 31 measured shifts between two lines of one element in one sample by 0.12 eV on average, or 25% of their mean size (HSE06 by 0.12 eV and PBEsol by 0.14 eV), and by 0.6 at most, and had the right sign in 24 of the 25 of 0.2 eV or more. It missed 6 distances between lines of unlike elements by 0.17 eV on average, or 0.06% (HSE06 by 0.16 eV and PBEsol by 0.24 eV), and by 0.3 at most. In a change of those from one species or surface to another it missed by 0.23 eV, or 25% of the changes' mean size. That met our own marks. It had no case like this one, with such a species on this sort of substrate, so these values' errors may be larger. The scale of Ga is set in a metallic crystal, and carries over to other materials less well. On such scales r²SCAN's binding energies of gases were off from measurements by -0.1 to +0.1 eV for Sn, -1.2 to -0.3 eV for Ti, -1.1 to -0.3 eV for Cr, +0.3 to +0.4 eV for Fe and +0.2 to +0.9 eV for Co (at most 0.3%), and no other element was tested. A distance between such a line and another element's has that error too, and shifts between like compounds should be surer. On the molecules by which we chose the PAW files, r²SCAN's shifts differed on average from those of all-electron PySCF, whose whole core relaxes, by 0.04 eV for Ga (2%; 4 molecules; 0.29 eV in the final-state part alone), 0.09 eV for Cl (3%; 7 molecules; 0.03 eV in the final-state part alone) and 0.18 eV for Si (7%; 6 molecules; 0.11 eV in the final-state part alone). In tests on a few insulators and semiconductors, a line moved by 0.03 eV on average and 0.16 at most with the holes twice as far apart, at the same coverage (21 holes, in PBEsol); by 0.03 eV on average and 0.10 at most with a thicker slab (9 holes, in PBEsol); by 0.01 eV on average and 0.08 at most with a finer k-mesh (15 holes, in PBEsol); by 0.03 eV on average and 0.13 at most with a cutoff of 600 eV and exact projectors (9 holes, in r²SCAN). No shift of a surface species from a free molecule was checked against measurements, and such a one also has the error of the face's vacuum level. The lines are for this coverage, and include the field of the species in the other cells. In three PBEsol tests outside metals, a quarter of the coverage moved a line by 0.14 to 0.37 eV, or 14 to 27% of the species' change to the vacuum level. A line also depends on its structure: bonds 0.02 Å shorter moved one molecule's Hf 4f by 0.22 eV.", "substrate": {"about": "Its own lines are of a hole on one atom near the clean slab's middle, which is only 4 Å under its outermost atoms, moved by their initial-state shifts to the mean of that element's atoms there.", "binding_energy_eV": {"Si 2p3/2": {"r²SCAN": 103.85, "HSE06": 103.91, "PBEsol": 103.99}}, "standard_deviation_of_those_atoms'_levels_in_r²SCAN_eV": {"Si": 0.17}, "electronic_permittivity_in_the_slab's_middle_in_r²SCAN": 11.3, "change_of_the_vacuum_level_from_the_clean_face's_in_r²SCAN_eV": 0.67}, "lines": [{"line": "Ga 2p3/2", "atom": "Ga1", "which_is": "Ga in GaCl3, bonded to H and 3 Cl", "atoms_like_it_with_itself": 1, "bond_lengths_ang": {"H": [1.81], "Cl": [2.12, 2.14, 2.14]}, "height_over_the_clean_face's_outermost_heavy_atom_ang": 2.6, "binding_energy_eV": {"r²SCAN": 1123.29, "HSE06": 1123.4, "PBEsol": 1123.0}, "in_r²SCAN": {"bader_charge_without_and_with_the_hole_e": [1.54, 1.78], "species'_gain_of_bader_electrons_with_the_hole": 0.26, "correction_for_the_hole's_images_already_included_eV": 2.88}}, {"line": "Cl 2p3/2", "atom": "Cl2", "which_is": "Cl in GaCl3, bonded to Ga", "atoms_like_it_with_itself": 3, "bond_lengths_ang": {"Ga": [2.14]}, "height_over_the_clean_face's_outermost_heavy_atom_ang": 2.1, "binding_energy_eV": {"r²SCAN": 203.8, "HSE06": 203.79, "PBEsol": 203.78}, "in_r²SCAN": {"bader_charge_without_and_with_the_hole_e": [-0.58, 0.09], "species'_gain_of_bader_electrons_with_the_hole": 0.15, "range_of_the_like_atoms'_initial-state_shifts_from_this_one_eV": [-0.14, 0.0], "correction_for_the_hole's_images_already_included_eV": 2.88}}], "structure": {"about": "In Å, with z along the outward normal. The atoms with lines are numbered, and the rest of the species and the slab's nearest atoms follow.", "cell_ang": [[10.872, 0.0, 0.0], [0.0, 10.872, 0.0], [0.0, 0.0, 24.0]], "atoms": ["Ga1 0.00 0.00 0.00", "Cl2 2.00 0.57 -0.49", "H -0.91 0.92 -1.26", "Cl -0.57 -2.00 -0.50", "Cl -0.91 0.91 1.69", "Si -1.20 1.20 -2.76", "H 2.30 -2.30 -1.20", "H 1.96 3.52 -1.22", "H -3.52 -1.96 -1.22", "H -0.52 -4.96 -1.23", "H 4.96 0.53 -1.23", "Si -2.89 2.89 -2.66", "Si -2.09 -0.68 -3.85", "Si 0.68 2.09 -3.85", "H -3.21 3.21 -1.24"]}, "run_times": ["the ground state of a slab in VASP, in PBEsol and then r²SCAN, with its answer to a field (84 atoms): 332 s on 16 vCPUs (AMD EPYC).", "the ground state of a slab in VASP, in PBEsol and then r²SCAN and then HSE06 (84 atoms): 771 s on 16 vCPUs (AMD EPYC).", "a core hole of a slab in VASP, in PBEsol and then r²SCAN, 2 runs (84 atoms): 241 to 358 s each on 16 vCPUs (AMD EPYC).", "a core hole of a slab in VASP, in PBEsol and then r²SCAN and then HSE06, 2 runs (84 atoms): 316 to 560 s each on 16 vCPUs (AMD EPYC, Intel Xeon)."]}